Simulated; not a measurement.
{"formula": "MgPd5Ag2", "space_group": "I4/mmm", "property": "Bader charges", "method": {"name": "r²SCAN, with Bader's analysis of the density", "program": "our DFT code", "known_error": "In our tests on over 100 crystals, our DFT code's and VASP's mean charges of an element differed by 0.01 e in the median, and by about 0.3 e at most, in perchlorates, where our DFT code's match a calculation with all the electrons."}, "notes": ["Sites are numbered by element in the order of the structure's list, and are given only where an element's atoms differ by 0.05 e or more.", "A Bader charge is not an oxidation state: in a salt it's usually smaller, and in an alloy it also counts how the atoms share the space.", "Our own script averages the atoms' charges, and gives any maximum of the density on a bond between two like atoms of a non-metal or metalloid to those atoms.", "Electrons between the atoms, as in an electride, count as an atom's unless the density has a maximum there."], "values": {"mean_charges_e": {"Mg": 1.62, "Pd": -0.37, "Ag": 0.12}, "charges_of_unlike_sites_e": {"Pd1": -0.49, "Pd2": -0.34}, "mean_basin_volumes_Å3": {"Mg": 5.4, "Pd": 17.6, "Ag": 15.6}}, "structure": {"cell": {"a": 3.95, "c": 15.99}, "sites": [["Mg", "2a", 0, 0, 0], ["Pd", "2b", 0, 0, 0.5], ["Pd", "8g", 0, 0.5, 0.1216], ["Ag", "4e", 0, 0, 0.2498]], "relaxed_in": "r²SCAN", "starting_structure": "a calculated one from the Alexandria database"}, "ground_state": {"method": "r²SCAN", "program": "our DFT code", "energy_above_hull_meV_per_atom": 7, "magnetic_order": "none"}, "run_times": {"this_property": ["Our DFT code, r²SCAN single point with Bader charges (8 atoms, 800 k-points): 25 s on 4 vCPUs (AMD EPYC)."]}}